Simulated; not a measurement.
{"formula": "K3Fe2Se4", "space_group": "Pnma", "property": "relaxed structure and formation energy", "method": {"name": "r²SCAN+rVV10", "program": "dft"}, "notes": ["A learned potential took the relaxation's first steps, and DFT finished it. No distortion of lower symmetry was looked for, except any that an order of spins or orbitals brings, so the crystal may be unstable against one.", "The hull is built from a list of measured and predicted phases of these elements, in the same method. Most of those were relaxed by a learned potential and then loosely by DFT, which in a few left the potential's cell as it was.", "In our tests the cohesive energies of 22 transition metals missed by 0.4 eV per atom on average, and a compound carries its elements' errors in proportion.", "A label such as K1 counts that element's sites, in the structure's order.", "The formation energy is relative to bcc K, ferromagnetic bcc Fe and trigonal Se.", "Our list of phases has no other structure of this formula, so none was compared.", "Without a U, the gap in r²SCAN+rVV10 of a compound with moments on an open d shell can be several times too narrow.", "r²SCAN+rVV10 can choose the wrong magnetic order, or give one to a crystal that really has none."], "structure": {"cell": {"a": 7.434, "b": 11.078, "c": 11.983}, "sites": [["K", "4c", 0.0848, 0.25, 0.2359], ["K", "8d", 0.0703, 0.0703, 0.8654], ["Fe", "8d", 0.0468, 0.1296, 0.5295], ["Se", "4c", 0.3037, 0.25, 0.4654], ["Se", "4c", 0.4025, 0.25, 0.8291], ["Se", "8d", 0.1573, 0.557, 0.6121]], "relaxed_in": "r²SCAN+rVV10", "before_relaxation": {"source": "a measured one from the Crystallography Open Database", "space_group": "Pnma", "cell": {"a": 7.433, "b": 11.341, "c": 12.016}, "sites": [["K", "4c", 0.0807, 0.25, 0.2351], ["K", "8d", 0.069, 0.0726, 0.8633], ["Fe", "8d", 0.0529, 0.1237, 0.5322], ["Se", "4c", 0.2968, 0.25, 0.4666], ["Se", "4c", 0.4069, 0.25, 0.8352], ["Se", "8d", 0.1597, 0.5578, 0.6124]]}}, "values": {"formation_energy_eV_per_atom": -1.02, "energy_above_hull_meV_per_atom": 0, "cohesive_energy_eV_per_atom": 3.62, "band_gap_eV": 1.31, "gap_is_direct": true, "least_direct_gap_eV": 1.31, "density_g_per_cm3": 3.67, "volume_Å3_per_atom": 27.41, "magnetic_order": "antiferromagnetic", "kind_of_order_is_decided_in_this_method": true, "net_moment_μB_per_formula_unit": 0.0, "dimensions_of_bonding": 3, "is_polar": false, "nearest_neighbours_Å": {"Fe–Se": 2.41, "K–Se": 3.19}, "neighbours": {"K1": "6 Se at 3.19 to 3.34 Å [KSe₆ octahedron, angles 79 to 98°]", "K2": "7 Se at 3.20 to 3.86 Å, 1 K at 3.73 Å and 1 Fe at 3.82 Å [1 more Se at 4.59 Å]", "Fe": "4 Se (2 at 2.41, 1 at 2.44 and 1 at 2.45 Å) and 1 Fe at 2.67 Å [FeSe₄ tetrahedron, angles 102 to 117°]", "Se1": "2 Fe at 2.45 Å (66° apart) and 6 K at 3.19 to 3.86 Å", "Se2": "2 Fe at 2.41 Å (67° apart) and 4 K (2 at 3.20 and 2 at 3.31 Å)", "Se3": "2 Fe at 2.41 and 2.44 Å (78° apart) and 5 K at 3.23 to 3.59 Å"}, "shortest_distances_of_other_pairs_Å": {"K–Fe": 3.77}, "lowest_mixture_of_other_formulas": [{"formula": "K3FeSe3", "space_group": "P2_1/c", "share_of_atoms": 0.518, "formation_energy_eV_per_atom": -1.126, "structure_is_from": "the Materials Project"}, {"formula": "KFeSe2", "space_group": "C2/c", "share_of_atoms": 0.444, "formation_energy_eV_per_atom": -0.909, "structure_is_from": "the Materials Project"}, {"formula": "Fe", "share_of_atoms": 0.037}], "energy_above_that_mixture_meV_per_atom": -32}, "measured": ["Measured at an unlisted temperature: a = 7.433 Å, b = 11.341 Å and c = 12.016 Å (Bronger et al., Zeitschrift für anorganische und allgemeine Chemie 625, 274, 1999; COD 1520905). The relaxed volume is 2.6% smaller. In the measured cell, the relaxed fractional coordinates put every atom within 0.09 Å of its measured place. One Fe atom's nearest Fe in the measured crystal lies at 2.86 Å, and in the relaxed one those two lie 2.67 Å apart. Either the calculation or the measurement may be at fault, since published coordinates are often much less sure than the cell.", "Measured: volume 28.14 Å³/atom (diffraction)."], "notes_on_the_results": {"notes": ["Through its 4 Se, Fe shares edges with 2 Fe. That count leaves out K.", "The relaxed crystal is itself among the listed phases, one from the Materials Project, and the Materials Project or the COD lists a sample in its space group.", "The band gap is direct, at Γ."], "on_the_method": {"known_error": "On compounds with a large volume per atom in our tests, it missed measured formation enthalpies by 0.06 eV per atom and volumes by 1.7% on average. Its competing phases and elements may have used any of our builds. Put on one zero, their energies agreed within 0.13 meV per atom in nine of ten, but about one magnetic run in fifty ended in another state."}}, "run_times": {"relaxation_and_ground_state": ["The learned potential PET-OMat, first guess at the structure, which DFT may not use (36 atoms): 7 s on 4 vCPUs (AMD EPYC).", "r²SCAN+rVV10 single point, 2 runs (36 atoms, spin-polarised): 62 s (12 k-points) and 3.4 min (54 k-points) on 4 vCPUs (Intel Xeon 6975P-C).", "r²SCAN+rVV10 single point, 36 runs: from 15 s (36 atoms, 24 k-points, light settings) to 2.5 min (36 atoms, 24 k-points, spin-polarised, light settings) on 16 vCPUs, summing to 29 min.", "r²SCAN+rVV10 single point, 2 runs (36 atoms, spin-polarised): 5 s (54 k-points) and 6 s (40 k-points) on one H100 GPU.", "r²SCAN+rVV10 relaxation, 4 runs (36 atoms, spin-polarised): from 29 s to 2.3 min (both of those: 12 k-points, 6 steps) on 16 vCPUs, summing to 5.9 min.", "r²SCAN+rVV10 relaxation (36 atoms, 12 k-points, spin-polarised, 5 steps): 3.4 min on 4 vCPUs (AMD EPYC).", "r²SCAN+rVV10 single point with band energies (36 atoms, 54 k-points, bands at 46 k-points, spin-polarised): 1.9 min on 16 vCPUs (AMD EPYC).", "r²SCAN+rVV10 single point with band energies (36 atoms, 54 k-points, bands at 9 k-points, spin-polarised): 6 s on one H100 GPU.", "Together these used 10 vCPU-hours and 17 s of an H100."]}}